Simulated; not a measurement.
{"what": "the Si 2p and O 1s XPS lines at a defect", "defect": "a dangling bond on Si, backed by three O", "place": "5.9 Å into the amorphous SiO₂ from interface 1, Si(001) under nitrided SiO₂", "stack": "nitrided SiO₂ on Si(001)", "series": ["XPS lines: the dangling bonds of one stack, in a stack of nitrided SiO₂ on Si(001)"], "model": "The clean cell has 262 atoms and is 12.2 × 12.2 Å in the plane. It repeats 18 Å of Si and 12 Å of amorphous SiO₂, with no vacuum. In the plane the Si has r²SCAN's lattice constant (a = 5.444 Å). The film is one small, fully bonded network of about 2.3 g/cm³, which stands in for the glass. It has six N atoms near interface 1 and three near interface 2, but its band edges and permittivity are taken as the pure oxide's. The channel's atoms with one, two and three bonds to O or N number 4, 4 and 2 at interface 1, and 4, 6 and 1 at interface 2. The cell is one of 48 networks that were annealed by switching bonds under a model of springs, with five H atoms on chosen sorts of site. The learned potential PET-MAD relaxed the lowest, and r²SCAN chose among eight for a low energy, a clean gap, a small field in the channel and a usual density. The cell was aged until 47 anneals and pushes with PET-MAD proposed nothing that r²SCAN put 0.01 eV lower. r²SCAN then relaxed its atoms and its period. A real interface has many local structures, and this is only one.", "method": "XPS binding energies by ΔSCF in VASP 6.6.1, with plane waves to 420 eV and PAW potentials, in the screened hybrid HSE06, the meta-GGA r²SCAN and the GGA PBEsol, each self-consistent. A binding energy is the total energy with one core electron taken from one atom, less the ground state's, with the atoms held. The valence electrons relax about the hole. The hole is spherical and has no spin, and the other core electrons are frozen, so there are no multiplets, spin–orbit splittings, satellites or widths. The structures were relaxed beforehand in our DFT code's HSE06. The runs have the one k-point (¼, ¼, ¼). The electron leaves the cell, and the hole's periodic images are removed by this study's own solution of Komsa and Pasquarello's model, with the layers' calculated optical permittivities. That leaves a lone hole at its nearest interface, with the thick layer on each side going on for ever, and with any layer of under 8.5 Å between them as it is. No layer has free carriers. The defect has the lowest form that a search found near its site, from starts that were built by rule or proposed by learned potentials. It's named as it was built, and its bonds show what it became. Only a few of the added and near atoms have a hole. Most near ones were picked for a bond to an added atom or for the largest change of their potential in our DFT code, so they aren't typical. Each charge has the spin that a search for lower electronic states found in our DFT code, and keeps it with the hole. Of the charges that stayed at the defect, those given are up to three that HSE06 has lowest as the Fermi level crosses the gap of Si, with the one at its top, and the neutral one of a bare O vacancy. None under −4 was tried, and those over +4 only for some impurities and added protons. The defect's own images are removed by that model too, with static permittivities, and its cell is lined up with the clean stack at the far atoms. The PAW files are H, N, O and Si_GW. VASP's warning from BRMIX comes once, as a charged cell's run starts from neutral atoms' densities, and is harmless there. Where mixing didn't settle, a run went on by direct minimisation, and any error from FEXCP is that first try's.", "known_errors": "Against measurements, this study's HSE06 values (r²SCAN's at metals) were off on average by 0.32 eV (28.4%) in 55 shifts of atoms at interfaces or defects (with the right sign in 50 of the 51 of 0.3 eV or more), 0.33 eV (12.1%) in 16 shifts between layers (with the right sign in 16 of the 16 of 0.3 eV or more) and 0.42 eV (42% of a typical shift of 1 eV) in 38 lines counted from another element's or from a metal's Fermi level. Our marks are 25% with nine right signs in ten for each of the first two groups, and 0.5 eV for the third. By those, the first misses. Without GeO₂'s values, whose miss led us to change Ge's PAW file, the first group was 0.29 eV (26.6%) off, and the first misses. 49 more measured values have no calculated one. A measured peak's assignment to a bonding is itself often inferred, and some were measured on another shell, as Ga's and Ge's 3d. Of the shifts in the first two groups, Si's 36 were 0.20 eV (10.8%) off; O's 12 were 0.50 eV (32.1%) off. As a test of the frozen core, HSE06's shifts between gas molecules were set against all-electron ΔSCF in PySCF: Si 2p was, on average over 5 shifts, 0.26 eV (12%) too large; O 1s was, on average over 15 shifts, 0.02 eV (1%) off. In r²SCAN, a cell of twice the area moved six shifts in three clean stacks by up to 0.04 eV (4% of a shift of 1 eV), and a 4 × 4 mesh of k-points by up to 0.01. A shift between two layers includes this model's interface dipole. Its error can only be judged from the band offsets, which have the functional's own error too. Over this study's defects the size checks average 0.02, 0.03 and 0.07 eV at charges 0, ±1 and ±2 (about 9, 3 and 6% of the initial-state changes), though far-reaching forms have none. At ±3 and ±4, where few have one, the correction for the defect's images averages 0.4 eV (25%). No higher charge has one, so those are the least sure. ", "notes": ["An unpaired electron splits the lines of the atoms that it lies on, and the values are of the mean.", "No value is given where it wasn't run, as r²SCAN's hole had drawn electrons into an empty level. That is so in HSE06 for Si147 in charge +1 and Si147 in charge 0.", "No value is given where the hole pulls an empty level under the filled ones, and draws electrons into it, which sudden photoemission need not do. That is so in r²SCAN and PBEsol for Si147 in charge +1, O206 in charge +1, Si147 in charge 0 and O206 in charge 0.", "No value is given where a run didn't converge or gave no result. That is so in HSE06 for O206 in charge +1."], "conventions": "A shift is positive where the binding energy is higher, and counts from a layer's mean line in the clean stack: Si 2p from that of the Si and O 1s from that of the amorphous SiO₂. A mean line is that of the layer's regular inner atoms, with their mean initial state and the mean screening of up to three of them. A shift's initial-state part is that of the core's Kohn–Sham level in the ground state, and its final-state part is the rest, which comes from how the hole is screened. Each binding energy is calculated as a difference from the same line in a gas, and put on an absolute scale by the measured Si 2p at 107.3 eV in SiH₄ (as given in Ozaki, arXiv:1607.05544, 2016) and O 1s at 539.9 eV in H₂O (as given in Huang, J. Chem. Theory Comput., 20, 7990, 2024). A shift uses no measured value. The valence edge of Si is its bulk's, at the layer's middle in the clean stack, in each functional's own bands, and a crystal's includes spin–orbit coupling. Its distance from this cell's last filled level is our DFT code's, with r²SCAN's for PBEsol. A measurement from the Fermi level is higher by that level's height over the edge. An IAO charge is an atom's charge in our DFT code's intrinsic atomic orbitals, in HSE06, without the hole. Atoms keep their numbers in the clean stack. A depth counts from the plane that divides two layers, which an interface's own atoms can lie on either side of. Both interfaces are Si(001) under nitrided SiO₂. Added atoms follow the last. A change is an atom's binding energy with the defect, less its own in the clean stack. Places in Å count from the defect's centre, with z across the layers. A size check is what a cell of twice the area, relaxed again, would add to a line's initial-state part, going by the potential at that atom in our DFT code's HSE06. The values don't include it.", "mean_lines_of_the_clean_stack": [{"line": "Si 2p", "layer": "Si", "inner_atoms": 90, "of_which_a_hole_counts_in_the_mean": 1, "shift_eV": "the zero", "Si 2p binding energy from the valence edge of Si, eV": {"HSE06": 99.14, "r²SCAN": 99.28, "PBEsol": 99.6}, "standard_deviation_of_their_initial_state_shifts_in_PBEsol_eV": 0.07, "slope_of_the_layer's_initial_state_shifts_along_z_in_PBEsol_eV_per_nm": 0.01, "part of the line that is screening by the other layers, in the continuum model, eV": 0.02}, {"line": "Si 2p", "layer": "amorphous SiO₂", "inner_atoms": 15, "of_which_a_hole_counts_in_the_mean": 3, "shift_eV": {"HSE06": 4.03, "r²SCAN": 4.15, "PBEsol": 3.76}, "Si 2p binding energy from the valence edge of Si, eV": {"HSE06": 103.17, "r²SCAN": 103.43, "PBEsol": 103.36}, "standard_deviation_of_their_initial_state_shifts_in_PBEsol_eV": 0.15, "slope_of_the_layer's_initial_state_shifts_along_z_in_PBEsol_eV_per_nm": -0.05, "part of the line that is screening by the other layers, in the continuum model, eV": -0.24}, {"line": "O 1s", "layer": "amorphous SiO₂", "inner_atoms": 36, "of_which_a_hole_counts_in_the_mean": 3, "shift_eV": "the zero", "O 1s binding energy from the valence edge of Si, eV": {"HSE06": 532.2, "r²SCAN": 532.53, "PBEsol": 532.69}, "standard_deviation_of_their_initial_state_shifts_in_PBEsol_eV": 0.14, "slope_of_the_layer's_initial_state_shifts_along_z_in_PBEsol_eV_per_nm": -0.05, "part of the line that is screening by the other layers, in the continuum model, eV": -0.22}], "the_same_atoms_in_the_clean_stack": [{"atom": "Si147", "place": "5.8 Å into the amorphous SiO₂ from interface 1", "bonds_angstrom": {"H148": 1.459, "O196": 1.627, "O199": 1.628, "O206": 1.631}, "iao_charge": 1.58, "Si 2p shift, eV": {"HSE06": 3.46, "r²SCAN": 3.57, "PBEsol": 3.2}, "parts_of_PBEsol's_shift_eV": {"initial_state": 0.99, "final_state": 2.21}}, {"atom": "O206", "place": "5.5 Å into the amorphous SiO₂ from interface 2", "bonds_angstrom": {"Si156": 1.628, "Si147": 1.631}, "bond_angles_degrees": [153], "iao_charge": -0.91, "O 1s shift, eV": {"HSE06": -0.05, "r²SCAN": -0.03, "PBEsol": -0.05}, "parts_of_PBEsol's_shift_eV": {"initial_state": 0.02, "final_state": -0.07}}], "with_the_defect": [{"charge": "+1", "net_spin_moment_mu_B": 0, "Fermi levels at which our DFT code's HSE06 has it lowest of the charges that stayed at the defect, in eV over the valence edge of Si where that layer comes nearest, in a gap of 1.13 eV": [0.0, 0.18], "place": "5.6 Å into the amorphous SiO₂ from interface 1", "atoms_with_a_hole": [{"atom": "Si147", "which": "0.0 Å from the defect's centre", "place": "5.6 Å into the amorphous SiO₂ from interface 1", "bonds_angstrom": {"O206": 1.555, "O196": 1.558, "O199": 1.56}, "bond_angles_degrees": [113, 122, 125], "iao_charge": 1.91, "size_check_eV": 0.01}, {"atom": "O206", "which": "1.6 Å from the defect's centre", "place": "5.4 Å into the amorphous SiO₂ from interface 2", "bonds_angstrom": {"Si147": 1.555, "Si156": 1.697}, "bond_angles_degrees": [166], "iao_charge": -0.86, "size_check_eV": 0.01}], "near_atoms_angstrom": {"Si147": [0.0, 0.0, 0.0], "O206": [-0.06, 1.26, 0.91], "O196": [-0.99, -1.19, 0.17], "O199": [1.02, -0.22, -1.16], "Si176": [2.31, 0.69, -1.71], "O200": [1.91, 2.12, -1.05], "Si159": [-1.48, -2.78, -0.07], "Si156": [0.26, 2.7, 1.74], "O249": [0.67, -0.2, 3.6], "O248": [3.57, 0.15, -0.88], "O227": [1.98, -3.01, -1.24], "O233": [-1.18, -3.35, -1.53], "O253": [-0.77, -3.63, 1.09], "O226": [1.8, 3.11, 1.61], "O239": [-1.82, -1.01, 3.36], "O211": [1.78, -3.25, 1.4], "O214": [0.25, 2.81, -2.86]}, "PBEsol's initial-state changes of the near atoms' lines, with no hole, eV": {"Si147 2p": 3.03, "O206 1s": 2.28, "O196 1s": 2.23, "O199 1s": 2.24, "Si176 2p": 1.1, "O200 1s": 0.87, "Si159 2p": 1.11, "Si156 2p": 1.14, "O249 1s": 0.64, "O248 1s": 0.77, "O227 1s": 0.48, "O233 1s": 0.78, "O253 1s": 0.8, "O226 1s": 0.85, "O239 1s": 0.57, "O211 1s": 0.64, "O214 1s": 0.54}}, {"charge": "0", "net_spin_moment_mu_B": 1, "hirshfeld_spins_in_dft's_HSE06": {"Si147": 0.62}, "Fermi levels at which our DFT code's HSE06 has it lowest of the charges that stayed at the defect, in eV over the valence edge of Si where that layer comes nearest, in a gap of 1.13 eV": [0.18, 1.13], "place": "5.9 Å into the amorphous SiO₂ from interface 1", "atoms_with_a_hole": [{"atom": "Si147", "which": "0.0 Å from the defect's centre", "place": "5.9 Å into the amorphous SiO₂ from interface 1", "bonds_angstrom": {"O196": 1.635, "O199": 1.637, "O206": 1.639}, "bond_angles_degrees": [103, 113, 114], "iao_charge": 1.37, "size_check_eV": 0.0}, {"atom": "O206", "which": "1.6 Å from the defect's centre", "place": "5.5 Å into the amorphous SiO₂ from interface 2", "bonds_angstrom": {"Si156": 1.631, "Si147": 1.639}, "bond_angles_degrees": [152], "iao_charge": -0.9, "O 1s shift, eV": {"HSE06": -0.17}, "change_eV": {"HSE06": -0.13}, "size_check_eV": 0.0}], "near_atoms_angstrom": {"Si147": [0.0, 0.0, 0.0], "O196": [-1.3, -0.96, -0.21], "O199": [0.69, 0.02, -1.49], "O206": [-0.39, 1.49, 0.56], "Si176": [1.97, 0.87, -1.98], "Si159": [-1.73, -2.52, -0.38], "Si156": [-0.04, 2.85, 1.4], "O200": [1.69, 2.34, -1.35], "O249": [0.42, 0.03, 3.45], "O248": [3.29, 0.35, -1.2], "O253": [-1.01, -3.41, 0.77], "O211": [1.56, -3.1, 1.13], "O227": [1.73, -2.82, -1.54], "O190": [2.7, -0.72, 2.43], "O239": [-2.07, -0.79, 3.08], "O226": [1.51, 3.3, 1.33], "O233": [-1.45, -3.17, -1.83]}, "PBEsol's initial-state changes of the near atoms' lines, with no hole, eV": {"Si147 2p": 0.32, "O196 1s": 0.11, "O199 1s": 0.13, "O206 1s": 0.11, "Si176 2p": 0.03, "Si159 2p": 0.02, "Si156 2p": 0.01, "O200 1s": 0.01, "O249 1s": 0.0, "O248 1s": -0.01, "O253 1s": -0.01, "O211 1s": 0.01, "O227 1s": -0.02, "O190 1s": 0.0, "O239 1s": -0.02, "O226 1s": 0.0, "O233 1s": 0.01}}], "median minutes for one hole on 32 CPUs, with each functional starting from the last one's orbitals": {"PBEsol": 4.5, "r²SCAN": 7.6, "HSE06": 23.0}, "run_times": ["single points of the ground state in VASP, in PBEsol, then r²SCAN, then HSE06, 3 runs (261 to 262 atoms): 2,719 to 5,443 s each on 32 vCPUs (AMD EPYC, Intel Xeon).", "single points with a core hole in VASP, in PBEsol, then r²SCAN, then HSE06, 11 runs (261 to 262 atoms): 1,001 to 7,633 s each on 32 vCPUs (AMD EPYC, Intel Xeon).", "single points with a core hole in VASP, in PBEsol, then r²SCAN, 2 runs (261 atoms): 1,226 to 2,453 s each on 32 vCPUs (AMD EPYC)."]}